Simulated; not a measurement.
{"formula": "CaAgBi", "space_group": "P6_3mc", "property": "quasiparticle band gap", "method": {"name": "G₀W₀ from HSE06 with the DFT code's correction for the incomplete basis, without phonons or spin–orbit coupling", "program": "The DFT code, with the basis correction from", "known_error": "In our tests on 27 compounds of Ag, G₀W₀ from HSE06 with the basis correction and the self-energy's diagonal alone missed 14 measured band gaps by 0.3 eV on average (by 11% in the median) and by 0.8 at worst, and was too wide in 13 and too narrow in 1. It lay from 0.01 eV above to 1.25 eV above the 13 measured optical gaps, which excitons can lower, and differed from them by 20% in the median. Spin–orbit coupling was included in 1 of those tests. So narrow a gap in HSE06 may give a larger error."}, "notes": ["Spin–orbit coupling on Bi can narrow the gap by tenths of an eV or more where its p or d states form a band edge, above all a degenerate one.", "Coordinates of k are in the reciprocal axes of the conventional cell."], "caution": "Some of these results are doubtful; see the notes after them.", "values": {"band_gap_eV": 0.13, "gap_type": "indirect, but nearly direct", "valence_top_at": "near k = (0.03, 0, 0)", "conduction_bottom_at": "Γ", "least_direct_gap_eV": 0.18, "least_direct_gap_at": "Γ", "numerical_error_eV": 0.25, "quasiparticle_weight_at_valence_top": 0.73, "quasiparticle_weight_at_conduction_bottom": 0.72, "gap_between_the_same_states_in_HSE06_eV": 0.13, "gap_between_the_same_states_with_bare_exchange_eV": 2.2, "band_gap_with_spin_orbit_eV": null}, "structure": {"cell": {"a": 4.826, "c": 7.761}, "sites": [["Ca", "2a", 0, 0, 0], ["Ag", "2b", "1/3", "2/3", 0.1828], ["Bi", "2b", "1/3", "2/3", 0.7842]], "relaxed_in": "r²SCAN+rVV10", "starting_structure": "a calculated one from the Materials Project"}, "ground_state": {"method": "r²SCAN+rVV10", "program": "dft", "energy_above_hull_meV_per_atom": 0, "band_gap_eV": 0.09, "band_gap_with_spin_orbit_eV": 0.0, "magnetic_order": "none"}, "notes_on_the_results": {"notes": ["At their nearest, the two edges' k-points lie 0.05 Å⁻¹ apart.", "On 108 k-points, with the screening and the empty bands cut off at 100 eV, G₀W₀'s gap is an unconverged 0.14 eV between the final edge states. Extrapolating the mesh, from 48 and 108 points, changes that by −0.02 eV. The DFT code's own correction for the incomplete basis, taken from two further runs on that finer mesh, one without it and one with it and with the program's own choice of bands and screening cutoff, changes it by +0.01 eV. An edge lies between the mesh's points, where the correction is interpolated. The numerical error is about ±0.25 eV, mostly from the basis. The basis's share of that error isn't measured for this crystal, but is taken as 40% of the correction, and at least 0.25 eV.", "A gap as narrow as HSE06's screens too strongly, and one step of GW from it is unreliable.", "The compact d levels of Ag converge very slowly with the basis in GW, so where they form a band edge, the gap rests on the DFT code's correction for that basis, and may be off by a few tenths of an eV.", "Spin–orbit coupling leaves r²SCAN with little or no gap, so its effect isn't estimated.", "The gap with spin–orbit coupling isn't given. The coupling's effect is taken from r²SCAN's band edges, and without a hybrid the crystal has hardly any gap.", "The numerical error is as large as the gap or larger, so whether this method leaves a gap is unsure.", "As is usual, this G₀W₀ takes only the self-energy's diagonal, and linearises the quasiparticle equation. The weights Z are from the runs without the basis correction.", "The DFT code gives the quasiparticle levels and their correction for the basis, and our own scripts extrapolate them in k-points and interpolate them onto a denser mesh of k-points.", "The remaining notes are on the crystal's structure and ground state.", "Spin–orbit coupling takes the ground state's density of states at the Fermi level from 0.00 to 0.04 per eV per atom."]}, "run_times": {"this_property": ["G₀W₀@HSE06 quasiparticle energies with their ground state (6 atoms, 48 k-points, 399 bands, 100 eV screening cutoff): 69 s on 4 vCPUs (AMD EPYC).", "G₀W₀@HSE06 quasiparticle energies with their ground state (6 atoms, 108 k-points, 399 bands, 100 eV screening cutoff): 52 s on 16 vCPUs (AMD EPYC).", "r²SCAN+rVV10 single point with band energies (6 atoms, 196 k-points, bands at 16 k-points): 9 s on 4 vCPUs (AMD EPYC).", "G₀W₀@HSE06 quasiparticle energies without the basis correction, with their ground state (6 atoms, 108 k-points, 399 bands, 100 eV screening cutoff): 8.1 min on 4 vCPUs (Intel Xeon).", "G₀W₀@HSE06 quasiparticle energies with the basis correction, with their ground state (6 atoms, 108 k-points, 258 bands, 100 eV screening cutoff): 7.3 min on 4 vCPUs (Intel Xeon).", "r²SCAN single point, 2 runs (6 atoms): 6 s (75 k-points) and 9 s (320 k-points) on 4 vCPUs (AMD EPYC).", "r²SCAN single point with band energies, 5 runs (6 atoms, 196 k-points): from 9 s (bands at 3 k-points) to 20 s (bands at 88 k-points) on 4 vCPUs (AMD EPYC), summing to 63 s.", "r²SCAN+SOC single point with band energies (6 atoms, 144 k-points, with a search for the band edges over many further k-points): 11 s on 16 vCPUs (AMD EPYC).", "r²SCAN single point with band energies (6 atoms, 196 k-points, bands at 4 k-points): 8 s on 4 vCPUs (AMD EPYC).", "Together these used 89 vCPU-minutes."]}}